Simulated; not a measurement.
{"formula": "WNi8", "space_group": "I4/mmm", "property": "magnetic ground state among collinear orders", "method": {"name": "r²SCAN", "program": "dft", "known_error": "On metals of V to Ni other than oxides and halides in our tests, it told rightly whether a magnet has a net moment or is an antiferromagnet in 82 of 96, made strong magnets' net moments 14% too large on average, and gave moments to 13 of 22 that have no magnetic order. Its competing phases and elements may have used any of our builds. Put on one zero, their energies agreed within 0.13 meV per atom in nine of ten, but about one magnetic run in fifty ended in another state."}, "notes": ["The moments are spins alone, and a site's is that within a sphere whose radius is about 0.4 of its atom's shortest bond.", "A label such as Ni1 counts that element's sites, in the structure's order.", "The values with spin–orbit coupling rest on a further run, with no atom moved and the spins started along c. All the others leave it out.", "Moments that are too large can reverse the polarisation's sign, as they do in iron.", "In our tests r²SCAN made most magnetic metals' net moments too large, a few by over half. A weak moment can be several times too large, and even a large one may not be real."], "caution": "Some of these results are doubtful; see the notes after them.", "values": {"magnetic_order": "ferromagnetic", "kind_of_order_is_decided_in_this_method": true, "net_moment_μB_per_formula_unit": 1.63, "magnetisation_T": 0.19, "site_moments_μB": {"W": -0.06, "Ni1": 0.15, "Ni2": 0.32}, "spin_polarisation_at_fermi_level_percent": -54, "with_spin_orbit": {"sizes_of_spin_moments_μB": {"Ni": {"from": 0.14, "to": 0.33}}, "net_spin_moment_μB_per_formula_unit": 1.61}, "without_it_on_the_same_k_points": {"sizes_of_spin_moments_μB": {"Ni": {"from": 0.14, "to": 0.34}}, "net_spin_moment_μB_per_formula_unit": 1.63}, "list_of_orders": [{"order": "parallel spins", "energy_meV_per_magnetic_atom": 0}, {"order": "no moments", "energy_meV_per_magnetic_atom": 6.3}]}, "structure": {"cell": {"a": 7.486, "c": 3.518}, "sites": [["W", "2a", 0, 0, 0], ["Ni", "8h", 0.333, 0.333, 0], ["Ni", "8i", 0.3345, 0, 0]], "relaxed_in": "r²SCAN", "starting_structure": "a calculated one, made by putting other elements into a structure from the Materials Project or the Crystallography Open Database and relaxing it with the learned potential PET-OMat"}, "ground_state": {"method": "r²SCAN", "program": "dft", "energy_above_hull_meV_per_atom": 19}, "notes_on_the_results": {"notes": ["By their coarse meshes of k-points, the list's energies can be several meV off.", "The polarisation is averaged over about 0.1 eV, and is negative since it favours the minority spin.", "DFT often gives a metal weak moments that the real one lacks, so this one's may not be real.", "This is the lowest state found from 31 collinear starts. The list's distances and energies, per magnetic atom, are from rougher runs with fewer k-points, on the structure relaxed from parallel spins. With the two compared states relaxed and with the full k-points, the best other state lies 7.3 meV per magnetic atom higher. The atoms that count as magnetic here are half of the Ni."]}}